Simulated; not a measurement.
{"formula": "Li2MnBr4", "space_group": "Cmmm", "property": "magnetic ordering temperature, exchange couplings and magnons", "method": {"name": "r²SCAN+U (U = 1.7 eV on Mn) fit to collinear orders' energies, with a classical Monte Carlo", "program": "The DFT code and UppASD 6.0.2", "known_error": "On oxides and fluorides with a U it was mostly too low, and came within a quarter of the measured ordering temperature for 7 of 9 in our first test but only 1 of 11 in a second, where it gave 0.1 to 2 times the measured one, and it was far too high for a ferromagnetic iodide."}, "notes": ["The couplings are from the energies of collinear orders, with the relaxed crystal held. 16 runs were made, in cells of up to 28 atoms. The k-meshes have 16 to 36 points.", "The magnons are from linear spin-wave theory without anisotropy.", "The Curie–Weiss temperature is much rougher than an ordering temperature, and can have the wrong sign where couplings compete.", "A coupling's neighbours are the number of such pairs that an atom of its first site has, on average.", "With the same couplings, quantum spins S would have mean-field and Curie–Weiss temperatures (S + 1)/S times as large as these classical ones.", "With a U the couplings and magnons may still be too strong. Classical spins order too low, which can hide that in the temperature.", "The remaining notes are on the crystal's structure and ground state.", "In our tests on five chlorides and bromides, the gap in r²SCAN with a U was up to 1.5 eV too narrow.", "r²SCAN+U can choose the wrong magnetic order, or give one to a crystal that really has none."], "caution": "Some of these results are doubtful; see the notes after them.", "structure": {"cell": {"a": 7.798, "b": 11.061, "c": 3.885}, "sites": [["Li", "4e", 0.25, 0.25, 0], ["Mn", "2c", 0.5, 0, 0.5], ["Br", "4g", 0.259, 0, 0], ["Br", "4j", 0, 0.2563, 0.5]], "relaxed_in": "r²SCAN+U (U = 1.7 eV on Mn)", "starting_structure": "a calculated one from the Materials Project"}, "values": {"neel_temperature_K": 3.9, "mean_field_temperature_K": 6.5, "curie_weiss_temperature_K": -1.7, "model_keeps_the_order": true, "magnon_bandwidth_meV": 1.4, "fastest_magnon_speed_km_per_s": 0.36, "slowest_magnon_speed_km_per_s": 0.15, "mean_spins_with_what_they_induce_μB": {"Mn": 5.0}, "chief_couplings": [{"pair": "Mn–Mn", "distance_Å": 3.89, "neighbours": 2, "spins": "parallel", "J_meV": 0.63}, {"pair": "Mn–Mn", "distance_Å": 7.77, "neighbours": 2, "spins": "parallel", "J_meV": -0.23}, {"pair": "Mn–Mn", "distance_Å": 7.8, "neighbours": 8, "spins": "opposed", "J_meV": -0.13}, {"pair": "Mn–Mn", "distance_Å": 7.8, "neighbours": 2, "spins": "parallel", "J_meV": -0.09}]}, "ground_state": {"method": "r²SCAN+U", "program": "dft", "energy_above_hull_meV_per_atom": 3, "magnetic_order": "antiferromagnetic"}, "notes_on_the_results": {"notes": ["They are fitted to E = −Σ J e·e over pairs of unit vectors, so a positive J favours parallel spins. There are 5 couplings, out to 7.8 Å, which take in those of longer bonds. Of the couplings, 1 is too small to tell from none, and taken as none. The fit misses the energies by 0.04 meV per spin, where those energies span 2.3 meV per spin. So large a misfit could hide weak couplings that matter, so the results are rough.", "All of one atom's couplings add up to: Mn +1.69 meV. In such a sum each counts as positive where it favours this order. In the model, parallel spins lie 1.1 meV per spin above this order, with the structure held.", "In the model this order is stable against every small turn, so no spiral, canting or other order lies lower."]}, "run_times": {"this_property": ["r²SCAN+U single point, 14 runs (spin-polarised): from 9 s (14 atoms, 30 k-points) to 26 s (28 atoms, 16 k-points) on 4 vCPUs (AMD EPYC), summing to 3.4 min.", "r²SCAN+U single point, 2 runs (28 atoms, 16 k-points, spin-polarised): 9 to 11 s each on 16 vCPUs (AMD EPYC).", "UppASD, classical Heisenberg Monte Carlo temperature scan with the model's ground state and spin waves (2 spins and 14 couplings per cell, supercells of some thousands of spins): 15 s on 16 vCPUs (Intel Xeon).", "Together these used 23 vCPU-minutes."]}}